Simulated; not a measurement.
{"formula": "Y3Mg4Pt4", "space_group": "Immm", "property": "relaxed structure and formation energy", "method": {"name": "r²SCAN", "program": "our DFT code", "known_error": "On alloys and other crystals with few anions or none in our tests, it missed measured formation enthalpies by 0.05 eV per atom and volumes by 1.5% on average. Its competing phases and elements may have used any of our builds. Put on one zero, their energies agreed within 0.13 meV per atom in nine of ten, but about one magnetic run in fifty ended in another state."}, "notes": ["A learned potential took the relaxation's first steps, and DFT finished it. No distortion of lower symmetry was looked for, except any that an order of spins or orbitals brings, so the crystal may be unstable against one.", "The values with spin–orbit coupling rest on a further run, with no atom moved. All the others leave it out. In our tests on six compounds, our DFT code and VASP differed by 0.01 eV per atom on average in the coupling's effect on the formation energy.", "The hull is built from a list of measured and predicted phases of these elements, in the same method. Most of those were relaxed by a learned potential and then loosely by DFT, which in a few left the potential's cell as it was.", "In our tests the cohesive energies of 22 transition metals missed by 0.4 eV per atom on average, and a compound carries its elements' errors in proportion.", "The states at the Fermi level are averaged over about 0.1 eV.", "A label such as Y1 counts that element's sites, in the structure's order.", "The formation energy is relative to hcp Y (ferromagnetic in r²SCAN, unlike the real metal; the moments lower that metal by about 40 meV per Y atom), hcp Mg and fcc Pt.", "Our list of phases has no other structure of this formula, so none was compared."], "values": {"formation_energy_eV_per_atom": -0.963, "energy_above_hull_meV_per_atom": 39, "cohesive_energy_eV_per_atom": 4.77, "band_gap_eV": 0.0, "states_at_fermi_level_per_eV_per_atom": 0.46, "unenhanced_sommerfeld_coefficient_mJ_per_K2_per_mol_of_atoms": 1.1, "density_g_per_cm3": 8.32, "volume_Å3_per_atom": 20.76, "magnetic_order": "none", "formation_energy_with_spin_orbit_eV_per_atom": -0.939, "band_gap_with_spin_orbit_eV": 0.0, "states_at_fermi_level_with_spin_orbit_per_eV_per_atom": 0.45, "dimensions_of_bonding": 3, "is_polar": false, "nearest_neighbours_Å": {"Mg–Pt": 2.65, "Y–Pt": 2.94}, "neighbours": {"Y1": "6 Pt (4 at 3.07 and 2 at 3.52 Å) and 8 Mg at 3.56 Å", "Y2": "6 Pt (2 at 2.94 and 4 at 3.02 Å), 4 Mg at 3.25 Å and 1 Y at 3.34 Å", "Mg": "4 Pt (2 at 2.65, 1 at 2.70 and 1 at 2.79 Å), 3 Mg (1 at 3.05 and 2 at 3.13 Å) and 5 Y (2 at 3.25, 1 at 3.52 and 2 at 3.56 Å)", "Pt1": "2 Mg at 2.70 Å (143° apart), 6 Y (4 at 3.02 and 2 at 3.07 Å) and 1 Pt at 3.20 Å", "Pt2": "6 Mg (4 at 2.65 and 2 at 2.79 Å) and 3 Y (2 at 2.94 and 1 at 3.52 Å)"}, "lowest_mixture_of_other_formulas": [{"formula": "YMgPt", "space_group": "Pnma", "share_of_atoms": 0.682, "formation_energy_eV_per_atom": -1.016, "structure_is_from": "our own calculations"}, {"formula": "Mg3Pt2", "space_group": "C2/c", "share_of_atoms": 0.227, "formation_energy_eV_per_atom": -0.82, "structure_is_from": "our own calculations"}, {"formula": "YPt", "space_group": "Pnma", "share_of_atoms": 0.091, "formation_energy_eV_per_atom": -1.351, "structure_is_from": "the Materials Project"}], "energy_above_that_mixture_meV_per_atom": 39}, "structure": {"cell": {"a": 3.878, "b": 7.956, "c": 14.805}, "sites": [["Y", "2a", 0, 0, 0], ["Y", "4j", 0.5, 0, 0.3871], ["Mg", "8l", 0, 0.3082, 0.327], ["Pt", "4h", 0, 0.201, 0.5], ["Pt", "4i", 0, 0, 0.2377]], "relaxed_in": "r²SCAN", "before_relaxation": {"source": "a calculated one from the Alexandria database", "space_group": "Immm", "cell": {"a": 3.914, "b": 7.999, "c": 14.84}, "sites": [["Y", "2a", 0, 0, 0], ["Y", "4j", 0.5, 0, 0.3871], ["Mg", "8l", 0, 0.3078, 0.3273], ["Pt", "4h", 0, 0.2012, 0.5], ["Pt", "4i", 0, 0, 0.2374]]}}, "repeats": [{"of": "relaxation and ground state", "report": ["VASP relaxed Y₃Mg₄Pt₄ again in r²SCAN, from our DFT code's structure but with its own starting spins, with VASP's own PAW files and energies of the elements. Our DFT code's values are in brackets.", "It has space group Immm, with a = 3.878 Å (3.878 Å), b = 7.951 Å (7.956 Å), c = 14.778 Å (14.805 Å), and no atom shifted by more than 0.016 Å within the cell.", "Formation energy: −0.972 eV per atom (−0.963).", "Volume: 20.71 Å³ per atom (20.76).", "Gap: 0.00 eV (0.00)."], "run_times": {"this_calculation": ["The learned potential PET-OMat, finite-difference Hessian to precondition DFT's relaxation (11 atoms): 7 s on 4 vCPUs (AMD EPYC)."]}}], "notes_on_the_results": {"notes": ["No lower state came from starting with parallel or opposed spins."]}, "run_times": {"relaxation_and_ground_state": ["The learned potential PET-MAD, first guess at the structure, which DFT may not use (11 atoms): 10 s on 4 vCPUs (Intel Xeon).", "Our DFT code, r²SCAN single point, 10 runs (11 atoms): from 12 s (135 k-points, light settings) to 39 s (135 k-points, spin-polarised, light settings) on 4 vCPUs (AMD EPYC), summing to 3.8 min.", "Our DFT code, r²SCAN single point, 3 runs (22 atoms, spin-polarised, light settings): from 16 s (80 k-points) to 20 s (96 k-points) on 16 vCPUs (AMD EPYC), summing to 54 s.", "Our DFT code, r²SCAN relaxation (11 atoms, 192 k-points, 4 steps): 12 s on 16 vCPUs (AMD EPYC).", "Our DFT code, r²SCAN single point with band energies (11 atoms, 225 k-points, bands at 193 k-points): 18 s on 16 vCPUs (AMD EPYC).", "Our DFT code, r²SCAN single point with density of states (11 atoms, 80 k-points, 640-point k-mesh for the density of states): 8 s on 16 vCPUs (AMD EPYC).", "Our DFT code, r²SCAN+SOC single point with density of states (11 atoms, 80 k-points, 640-point k-mesh for the density of states): 23 s on 16 vCPUs (AMD EPYC).", "Together these used 46 vCPU-minutes."]}}